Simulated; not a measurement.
{"formula": "Ti3Ir2CuGaAl2", "space_group": "Amm2", "property": "Bader charges", "method": {"name": "r²SCAN, with Bader's analysis of the density", "program": "our DFT code", "known_error": "In our tests on over 100 crystals, our DFT code's and VASP's mean charges of an element differed by 0.01 e in the median, and by about 0.3 e at most, in perchlorates, where our DFT code's match a calculation with all the electrons."}, "notes": ["A Bader charge is not an oxidation state: in a salt it's usually smaller, and in an alloy it also counts how the atoms share the space.", "Our own script averages the atoms' charges, and gives any maximum of the density on a bond between two like atoms of a non-metal or metalloid to those atoms.", "Electrons between the atoms, as in an electride, count as an atom's unless the density has a maximum there.", "The values leave out spin–orbit coupling."], "caution": "The crystal's structure or ground state is in some doubt; see the notes after the results.", "values": {"mean_charges_e": {"Ti": 1.44, "Ir": -2.57, "Cu": -2.01, "Ga": -0.15, "Al": 1.48}, "mean_basin_volumes_Å3": {"Ti": 9.9, "Ir": 25.6, "Cu": 20.4, "Ga": 15.3, "Al": 8.3}}, "structure": {"cell": {"a": 2.983, "b": 12.417, "c": 7.189}, "sites": [["Ti", "2a", 0, 0, 0], ["Ti", "4d", 0, 0.1914, 0.4177], ["Ir", "4e", 0.5, 0.1702, 0.1109], ["Cu", "2a", 0, 0, 0.6105], ["Ga", "2b", 0.5, 0, 0.3347], ["Al", "4e", 0.5, 0.1361, 0.7518]], "relaxed_in": "r²SCAN", "starting_structure": "a calculated one from the Open Quantum Materials Database"}, "ground_state": {"method": "r²SCAN", "program": "our DFT code", "energy_above_hull_meV_per_atom": 28, "magnetic_order": "ferromagnetic", "kind_of_order_is_decided_in_this_method": false}, "notes_on_the_results": {"notes": ["The remaining notes are on the crystal's structure and ground state.", "The magnetic order is undecided, since the lowest states are too close to rank with confidence. DFT often gives a metal weak moments that the real one lacks, so this one's may not be real."]}, "run_times": {"this_property": ["Our DFT code, r²SCAN single point with Bader charges (9 atoms, 672 k-points, spin-polarised): 55 s on 16 vCPUs (AMD EPYC)."]}}